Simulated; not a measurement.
{"formula": "TmFe2Ge2", "space_group": "I4/mmm", "property": "Bader charges", "method": {"name": "r²SCAN, with Bader's analysis of the density", "program": "our DFT code", "known_error": "In our tests on ten compounds of lanthanides with 4f in the core, our DFT code's charge on the lanthanide was 0.03 to 0.08 e higher than VASP's, and no other element's differed by more."}, "notes": ["A Bader charge is not an oxidation state: in a salt it's usually smaller, and in an alloy it also counts how the atoms share the space.", "Our own script averages the atoms' charges, and gives any maximum of the density on a bond between two like atoms of a non-metal or metalloid to those atoms.", "Electrons between the atoms, as in an electride, count as an atom's unless the density has a maximum there.", "The remaining notes are on the crystal's structure and ground state.", "Tm is calculated as trivalent, with its 4f electrons held in the core, so their moment and levels are left out. Its PAW file is pslibrary's, regenerated with an added f projector that was set by agreement with VASP.", "r²SCAN can give a metal moments that are too large, or that the real one lacks, and can choose the wrong order."], "structure": {"cell": {"a": 3.876, "c": 10.846}, "sites": [["Tm", "2a", 0, 0, 0], ["Fe", "4d", 0, 0.5, 0.25], ["Ge", "4e", 0, 0, 0.3871]], "relaxed_in": "r²SCAN", "starting_structure": "a calculated one from the Materials Project"}, "values": {"mean_charges_e": {"Tm": 1.62, "Fe": 0.17, "Ge": -0.98}, "mean_basin_volumes_Å3": {"Tm": 15.3, "Fe": 13.4, "Ge": 19.7}}, "ground_state": {"method": "r²SCAN", "program": "our DFT code", "energy_above_hull_meV_per_atom": 0, "magnetic_order_without_4f_moments": "ferromagnetic"}, "run_times": {"this_property": ["Our DFT code, r²SCAN single point with Bader charges (5 atoms, 1,568 k-points, spin-polarised): 51 s on 4 vCPUs (AMD EPYC)."]}}